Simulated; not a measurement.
{"formula": "La6Bi2Te3Se", "space_group": "C2/m", "property": "electric field gradients and quadrupole couplings", "method": {"name": "r²SCAN+rVV10", "program": "dft", "known_error": "In our tests on 74 crystals, 83 quadrupole couplings of various elements lay typically 10% from the measured ones, and within 25% four times in five, though small ones can be far off."}, "notes": ["The gradients are for atoms at rest. Vzz is the tensor's principal value of largest size. A coupling is the size of eQVzz/h, for the isotope's tabulated quadrupole moment Q (Stone, IAEA, INDC(NDS)-0833, 2021, and for Bi arXiv:2503.19488). A site's number counts its element's sites in the structure's order. The gradients are calculated with harder PAW data than usual, which can change the gradients at elements other than Bi by about a tenth.", "Spin–orbit coupling is left out, which can move the gradients at and beside Bi and Te. In our tests it moved some heavy elements' by next to nothing, and Bi's in Bi₂Se₃ by over half."], "caution": "Some of these results are doubtful; see the notes after them.", "values": {"sites": {"La1": {"Vzz_1e21_V_per_m2": 3.41, "asymmetry": 0.27, "isotope": "139La", "quadrupole_coupling_size_MHz": 17.0, "highest_NQR_line_MHz": 3.61}, "La2": {"Vzz_1e21_V_per_m2": 0.42, "asymmetry": 0.27, "isotope": "139La", "quadrupole_coupling_size_MHz": 2.09, "highest_NQR_line_MHz": 0.445}, "La3": {"Vzz_1e21_V_per_m2": -3.89, "asymmetry": 0.0, "isotope": "139La", "quadrupole_coupling_size_MHz": 19.4, "highest_NQR_line_MHz": 4.15}, "Bi": {"Vzz_1e21_V_per_m2": 3.29, "asymmetry": 0.4, "Vzz_axis": "at 68° to its shortest bond (to La)", "isotope": "209Bi", "quadrupole_coupling_size_MHz": 33.6, "highest_NQR_line_MHz": 5.53}, "Te1": {"Vzz_1e21_V_per_m2": -5.66, "asymmetry": 0.43}, "Te2": {"Vzz_1e21_V_per_m2": 2.7, "asymmetry": 0.66}, "Se": {"Vzz_1e21_V_per_m2": -2.34, "asymmetry": 0.07}}}, "structure": {"cell": {"a": 19.927, "b": 4.564, "c": 9.142, "beta": 103.47}, "sites": [["La", "4i", 0.1573, 0, 0.5782], ["La", "4i", 0.1664, 0, 0.0831], ["La", "4i", 0.4983, 0, 0.729], ["Bi", "4i", 0.3344, 0, 0.1674], ["Te", "2a", 0, 0, 0], ["Te", "4i", 0.3294, 0, 0.6644], ["Se", "2c", 0, 0, 0.5]], "relaxed_in": "r²SCAN+rVV10", "starting_structure": "a calculated one from the Alexandria database"}, "ground_state": {"method": "r²SCAN+rVV10", "program": "dft", "energy_above_hull_meV_per_atom": 18, "magnetic_order": "none"}, "notes_on_the_results": {"notes": ["At Bi, a coarser mesh of k-points changes the gradient by 8%.", "By Löwdin's projections, Bi's p orbital along the axis of Vzz holds 1.28 electrons, and the two across it 1.28 each on average. These counts move charge from anions to cations, so they compare only between sites with like neighbours, and to about 0.03 electron. In our tests an imbalance of under 0.2 electron followed the gradient poorly.", "At La1, La2, La3, Te1, Te2 and Se, a coarser mesh of k-points may change the gradient by up to a quarter, or by 0.04 × 10²¹ V/m² where it is small."]}, "run_times": {"this_property": ["r²SCAN+rVV10 single point with electric field gradients, 2 runs (12 atoms, 800 eV cutoff): 71 s (240 k-points) and 1.8 min (525 k-points) on 16 vCPUs (AMD EPYC).", "r²SCAN+rVV10 single point (12 atoms, 240 k-points): 30 s on 16 vCPUs (AMD EPYC).", "Together these used 56 vCPU-minutes."]}}